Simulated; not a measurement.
{"formula": "Ni10ZnP3", "space_group": "P-3m1", "property": "optical response and colour of a metal", "method": {"name": "r²SCAN", "program": "dft", "known_error": "In our tests on 21 metals, its reflectance near 633 nm missed the measured one by 4 percentage points in the median, but by 19 to 28 in copper, TiN and AuAl₂, and in an earlier test by 38 in VN."}, "notes": ["The spectrum is that of independent particles, without local fields or spin–orbit coupling. The free electrons' damping isn't calculated, but taken as 0.1 eV. The transitions between bands are smeared by 0.1 eV, and their lifetimes, which would smooth peaks and dips, are left out.", "A reflectance is a flat surface's at normal incidence, and the colour is that of its mirror reflection in daylight. They and ε are means over polarisations. The film is free-standing and has that mean ε, and the sunlight is AM1.5G. The sphere is far smaller than the wavelength, and a value for a range is a mean over photon energy.", "The lowest plasmon is taken as the first energy at which ε₁ rises through zero with an ε₂ under 2, or under 5 if that zero is sharp. The strongest peak of energy loss can lie far higher. Over 8 eV ε₁ often grazes zero, so the plasmon can be many eV wide, and another zero could have counted. Its energy hasn't been tested against measurement."], "values": {"unscreened_plasma_energy_of_free_electrons_eV": 1.53, "polarisation_of_plasmon_and_onset": "none, as they are those of the mean ε", "lowest_plasmon_eV": 20.09, "interband_onset_eV": null, "reflectance_percent": {"450 nm": 46, "550 nm": 53, "633 nm": 58, "650 nm": 58}, "permittivity_at_633_nm": {"ε1": -4.1, "ε2": 19}, "interband_ε2": {"0.5 eV": 68, "0.75 eV": 60, "1 eV": 51, "1.25 eV": 39, "1.5 eV": 28, "2 eV": 19, "3 eV": 11, "5 eV": 6.5}, "plasmonic_quality_−ε1/ε2_at_633_nm": 0.21, "colour_CIELAB": {"L*": 78, "a*": 1, "b*": 7, "C*": 7}, "sunlight_absorbed_by_an_opaque_piece_percent": 41, "daylight_through_a_10_nm_film_percent": 28, "width_of_hyperbolic_range_eV": 0.0, "absorption_of_a_small_sphere_in_water_um2_per_um3": {"400 to 700 nm": 19, "700 to 1350 nm": 4.5}, "mean_interband_ε2_from_800_to_2500_nm": 48}, "structure": {"cell": {"a": 7.577, "c": 9.266}, "sites": [["Ni", "2c", 0, 0, 0.1211], ["Ni", "2d", "1/3", "2/3", 0.1138], ["Ni", "2d", "1/3", "2/3", 0.598], ["Ni", "6g", 0.3412, 0, 0], ["Ni", "6i", 0.1397, 0.8603, 0.7043], ["Ni", "6i", 0.1822, 0.8178, 0.434], ["Ni", "6i", 0.4915, 0.5085, 0.2593], ["Zn", "1b", 0, 0, 0.5], ["Zn", "2d", "1/3", "2/3", 0.8605], ["P", "3f", 0.5, 0, 0.5], ["P", "6i", 0.165, 0.835, 0.1909]], "relaxed_in": "r²SCAN", "starting_structure": "a measured one from the Crystallography Open Database"}, "ground_state": {"method": "r²SCAN", "program": "dft", "energy_above_hull_meV_per_atom": 0, "magnetic_order": "none"}, "notes_on_the_results": {"notes": ["The mean ε₁ first rises through zero at 3.04 eV, but with an ε₂ of 10 that is too damped to count as a plasmon. The lowest zero that is sharp, or has little loss, is the plasmon at 20.09 eV.", "The mean ε₂ of the transitions between bands is already over 1 at 0.3 eV, the lowest energy that is looked at, so no onset is given. A clear window, in which it stays under 1 just above the plasmon, is looked for only where the plasmon lies under 5 eV.", "The absorption of a small sphere of it in water has no strong, clear peak between 0.5 and 5 eV, but rises to 67 μm² per μm³ by 5 eV. The sphere's plasmon needs ε₁ near −3.5 and a small ε₂.", "From 0.94 eV to 1.29 eV, ε₁ is negative for one polarisation and positive for another, and that is the widest of several such stretches. But to count as hyperbolic it has to be larger in size than ε₂ in both, and no such range is 0.05 eV wide. Within that stretch it comes nearest at 1.07 eV, where ε is −5.5 + 49i across c and 5.4 + 44i along c."]}, "run_times": {"this_property": ["r²SCAN single point with independent-particle optics (42 atoms, 144 k-points, 613 bands, k·p interpolation between the k-points): 4.3 min on 16 vCPUs (AMD EPYC)."]}}